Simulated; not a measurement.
{"material": "amorphous SiO₂/largely crystalline HfO₂ with an oxide layer of 75% Ag and 25% Mo", "family": "dipole layers between amorphous silica and largely crystalline hafnia", "design": {"dopant": "Mo", "codopant": "Ag", "share": 75}, "added_cations_1e14_per_cm2": {"Ag": 5.44, "Mo": 1.81}, "method": "Learned potentials made this structure. NEP89 quenched the two films, and PET-MAD relaxed them, and then, with every mass set to 25 u, melted the middle of the stack at 5000 K, held it at 3200 K for 4.5 ps, cooled it to 1400 K in 9 ps and then to 100 K, and relaxed it. r²SCAN at 500 eV (PAW, Γ point, dipole correction) then relaxed it for up to 12 steps, towards 0.12 eV/Å. Atoms tagged 0 stayed where the potentials put them, and those tagged 2 moved as one body. The undoped stacks' and crystalline oxides' values were calculated beforehand in the DFT code, with the same PAW files. A threshold shift is the vacuum step of a blank, which is the same stack with a layer of HfO₂, less this stack's.", "check_against_measurements": "This method missed its check: for six elements, differences between mean shifts were 0.32 V off, where 0.25 was allowed and predicting no change gives 0.44. That supports a large change's direction, and not its size. The other quantities are unchecked. No measured shift was compared for Ag. No measured shift was compared for Mo.", "limits": "There is no silicon channel, gate metal or fixed charge, and the layer was put at the interface by hand. The potentials have no explicit long-range electrostatics. PET-MAD's energies favour large dipoles more than r²SCAN's do, so it probably exaggerates differences between layers. The slab's free faces can set its gap. The melt's height is fixed by an assumed volume for each oxide, which the added thickness mostly repeats.", "note": "This is one small glass. Its step scatters from glass to glass by 0.6 to 1.2 V, depending on the layer, so only the mean of many is a prediction. A state's shares are as the DFT code divides it among the atoms, and another division would give other shares.", "zero_of_the_shifts": "The blank only adds HfO₂ to HfO₂, which should shift nothing, yet its vacuum step lies 0.26 ± 0.05 V from that of the stack with no layer, for an unknown cause. So the zero of these shifts is unsure by about that much, and those from the blank were mostly more negative than the measured ones.", "threshold_shift_of_all_cells_V": {"mean": -0.892, "standard_error": 0.084, "cells": 124, "mean_from_the_stack_with_no_layer": -0.617}, "r2SCAN": {"vacuum_step_hafnia_less_silica_eV": -0.594, "slab_gap_eV": 1.657, "highest_filled_state_shares": {"O": 0.33, "Si": 0.02, "Hf": 0.0, "Mo": 0.0, "Ag": 0.65}, "lowest_empty_state_shares": {"O": 0.37, "Si": 0.01, "Hf": 0.03, "Mo": 0.58, "Ag": 0.01}, "threshold_shift_V": -1.196, "largest_force_left_eV_per_angstrom": 0.086, "dopants": {"Ag": {"effective_coordination_number": 2.92, "oxygen_bond_angstrom": 2.266, "share_of_its_oxygens_on_Si": 0.69, "share_of_its_oxygens_on_Hf": 0.44}, "Mo": {"effective_coordination_number": 4.01, "oxygen_bond_angstrom": 1.804, "share_of_its_oxygens_on_Si": 0.11, "share_of_its_oxygens_on_Hf": 0.67}}, "Si_O_Si_bridges": 44, "oxygens_on_one_Si": 8, "O_O_bonds": 0}, "structure_from_the_learned_potentials": {"cell_angstrom": [10.5, 10.5, 29.0], "elements": "O O Si O Si O Si O O O O Si O Si O O Si O O O O O O Si O O O O Si O O O Si Si Si O O Si O O Si O Si O O Si Si O O Si O Si Si O Si Si O O O O O O O O O O O Si O O Si Si Hf O O Hf O Hf Hf O O O O O O Hf O Hf O O O O O Hf Hf O Hf Hf O O Hf Hf O O Hf Hf Hf O O Hf O Hf O O O O O O Hf Hf O O O Hf O Hf O O O O O O O O O O O O Hf O O O Hf Hf Mo O Ag O Ag Ag Ag O Mo O Ag O O O Ag O O", "tags": "11100011000100101010111111001111011110100100110001010000101110011011010122222211221222221121222212211121121121211122221212121121112111112112112111111111111111111", "positions_angstrom": [[6.836, 3.085, 10.59], [2.088, 3.79, 9.416], [0.518, 6.283, 10.963], [10.055, 2.446, 9.029], [4.059, 4.326, 6.079], [10.076, 6.903, 7.871], [1.221, 6.424, 13.956], [8.88, 2.132, 12.047], [9.13, 8.247, 5.992], [6.52, 6.773, 7.834], [8.006, 0.011, 5.924], [4.82, 9.152, 10.793], [5.602, 4.932, 6.013], [1.937, 6.441, 5.771], [1.238, 7.216, 9.83], [5.473, 0.71, 6.662], [8.084, 6.789, 11.093], [7.048, 4.171, 8.066], [7.326, 6.809, 12.524], [9.766, 10.467, 7.777], [8.953, 0.325, 10.216], [5.477, 7.999, 9.856], [4.567, 10.388, 9.758], [3.558, 1.092, 9.505], [4.96, 4.837, 9.668], [9.636, 6.896, 11.479], [3.003, 5.303, 5.233], [2.064, 6.485, 7.397], [9.221, 0.566, 11.774], [6.037, 6.185, 17.991], [4.252, 2.537, 9.722], [7.774, 4.159, 12.888], [3.913, 1.186, 6.506], [7.032, 5.51, 13.527], [6.553, 4.383, 9.642], [3.164, 6.907, 17.868], [1.434, 6.201, 12.317], [9.46, 9.825, 6.287], [7.505, 5.512, 10.287], [7.665, 1.368, 8.119], [1.809, 9.397, 6.029], [7.994, 7.959, 9.962], [6.841, 5.403, 7.011], [6.835, 9.361, 8.038], [8.275, 10.229, 12.807], [0.61, 3.385, 9.969], [6.793, 7.977, 8.893], [0.389, 10.054, 5.503], [3.007, 0.001, 5.796], [6.657, 0.066, 12.999], [3.948, 2.685, 5.787], [3.692, 3.941, 9.079], [1.074, 7.456, 8.232], [0.328, 6.162, 5.466], [9.141, 1.09, 8.793], [9.542, 6.713, 6.344], [2.443, 1.282, 13.174], [3.537, 4.511, 7.56], [5.922, 9.746, 11.854], [6.463, 1.683, 12.821], [0.019, 4.843, 10.345], [3.166, 1.264, 7.951], [1.465, 8.93, 7.592], [0.87, 2.684, 11.432], [3.574, 8.579, 11.592], [2.218, 7.992, 5.267], [0.263, 0.252, 12.163], [7.388, 2.812, 12.085], [8.254, 5.712, 6.231], [2.28, 0.82, 10.466], [6.946, 0.243, 7.168], [1.556, 1.258, 11.849], [9.772, 8.866, 23.329], [2.769, 2.368, 21.761], [8.018, 4.772, 23.756], [8.021, 0.958, 22.241], [9.767, 2.371, 21.758], [4.52, 0.958, 22.244], [2.838, 2.493, 19.601], [7.895, 1.106, 20.097], [2.769, 7.616, 21.744], [1.021, 10.01, 23.761], [7.822, 8.853, 19.89], [8.024, 10.015, 23.762], [9.771, 5.089, 21.941], [6.271, 8.867, 23.333], [6.269, 10.343, 21.952], [1.022, 6.204, 22.224], [2.39, 7.431, 14.553], [9.396, 1.078, 17.569], [4.517, 10.014, 23.767], [2.305, 9.303, 18.496], [9.776, 7.617, 21.741], [2.771, 3.622, 23.342], [6.27, 3.625, 23.337], [8.018, 2.329, 23.713], [0.91, 0.389, 18.079], [9.769, 3.623, 23.34], [9.772, 10.343, 21.946], [4.44, 6.345, 20.076], [4.433, 10.32, 18.243], [4.355, 5.257, 18.169], [4.522, 2.327, 23.717], [4.772, 3.584, 19.216], [6.335, 7.453, 19.516], [1.021, 0.957, 22.24], [1.449, 4.664, 16.902], [10.051, 9.569, 18.891], [1.02, 7.568, 23.7], [9.584, 7.643, 19.596], [1.021, 4.766, 23.758], [9.258, 6.576, 16.008], [1.262, 4.926, 14.65], [4.673, 8.868, 19.594], [6.271, 5.09, 21.936], [8.023, 7.574, 23.695], [6.266, 2.369, 21.757], [2.772, 5.087, 21.944], [2.852, 7.744, 19.684], [8.021, 6.207, 22.222], [8.006, 6.365, 20.137], [4.522, 4.771, 23.758], [6.196, 0.922, 18.124], [2.77, 8.865, 23.332], [0.667, 2.626, 16.869], [8.052, 10.319, 18.623], [1.016, 2.324, 23.714], [4.169, 9.324, 16.463], [0.88, 6.647, 16.728], [7.776, 3.166, 18.217], [6.272, 7.62, 21.743], [1.099, 9.803, 16.275], [8.913, 7.289, 17.775], [9.721, 4.652, 16.828], [1.216, 1.295, 19.912], [5.494, 7.336, 15.267], [4.524, 7.573, 23.695], [2.953, 1.265, 17.961], [6.285, 2.307, 19.601], [2.77, 10.341, 21.948], [5.479, 5.186, 13.349], [4.527, 1.186, 20.088], [4.521, 6.206, 22.223], [2.317, 8.209, 16.473], [6.246, 8.741, 15.79], [3.411, 4.542, 16.51], [1.539, 1.852, 15.026], [0.993, 6.908, 19.977], [4.351, 6.78, 12.482], [2.85, 9.527, 13.521], [3.892, 4.278, 14.428], [10.293, 7.137, 14.297], [9.065, 2.89, 17.001], [8.356, 2.6, 15.496], [10.167, 3.71, 13.563], [2.168, 4.215, 18.772], [7.791, 5.698, 14.936], [6.146, 10.117, 14.481], [10.37, 9.533, 14.397], [7.968, 8.38, 15.54], [6.504, 8.994, 17.657]]}, "structure_after_r2SCAN": {"cell_angstrom": [10.5, 10.5, 29.0], "elements": "O O Si O Si O Si O O O O Si O Si O O Si O O O O O O Si O O O O Si O O O Si Si Si O O Si O O Si O Si O O Si Si O O Si O Si Si O Si Si O O O O O O O O O O O Si O O Si Si Hf O O Hf O Hf Hf O O O O O O Hf O Hf O O O O O Hf Hf O Hf Hf O O Hf Hf O O Hf Hf Hf O O Hf O Hf O O O O O O Hf Hf O O O Hf O Hf O O O O O O O O O O O O Hf O O O Hf Hf Mo O Ag O Ag Ag Ag O Mo O Ag O O O Ag O O", "tags": "11100011000100101010111111001111011110100100110001010000101110011011010122222211221222221121222212211121121121211122221212121121112111112112112111111111111111111", "positions_angstrom": [[6.852, 3.081, 10.514], [2.078, 3.818, 9.407], [0.474, 6.252, 10.904], [10.055, 2.446, 9.029], [4.059, 4.326, 6.079], [10.076, 6.903, 7.871], [1.053, 6.394, 13.855], [8.869, 2.154, 12.018], [9.13, 8.247, 5.992], [6.52, 6.773, 7.834], [8.006, 0.011, 5.924], [4.791, 9.144, 10.754], [5.602, 4.932, 6.013], [1.937, 6.441, 5.771], [1.232, 7.209, 9.822], [5.473, 0.71, 6.662], [8.058, 6.808, 11.058], [7.048, 4.171, 8.066], [7.265, 6.844, 12.463], [9.766, 10.467, 7.777], [8.929, 0.321, 10.203], [5.467, 7.989, 9.838], [4.553, 10.384, 9.722], [3.544, 1.089, 9.504], [4.946, 4.843, 9.663], [9.608, 6.881, 11.428], [3.003, 5.303, 5.233], [2.064, 6.485, 7.397], [9.2, 0.584, 11.756], [5.789, 6.211, 17.724], [4.225, 2.539, 9.732], [7.762, 4.208, 12.77], [3.913, 1.186, 6.506], [6.923, 5.506, 13.383], [6.538, 4.397, 9.622], [2.905, 6.901, 17.609], [1.375, 6.111, 12.25], [9.46, 9.825, 6.287], [7.48, 5.54, 10.244], [7.665, 1.368, 8.119], [1.809, 9.397, 6.029], [7.998, 7.992, 9.946], [6.841, 5.403, 7.011], [6.835, 9.361, 8.038], [8.219, 10.266, 12.774], [0.604, 3.387, 9.951], [6.793, 7.977, 8.893], [0.389, 10.054, 5.503], [3.007, 0.001, 5.796], [6.596, 0.116, 12.928], [3.948, 2.685, 5.787], [3.679, 3.944, 9.086], [1.074, 7.456, 8.232], [0.328, 6.162, 5.466], [9.141, 1.09, 8.793], [9.542, 6.713, 6.344], [2.449, 1.269, 13.131], [3.537, 4.511, 7.56], [5.89, 9.75, 11.803], [6.427, 1.723, 12.725], [-0.032, 4.834, 10.265], [3.166, 1.264, 7.951], [1.465, 8.93, 7.592], [0.876, 2.698, 11.412], [3.519, 8.59, 11.52], [2.218, 7.992, 5.267], [0.238, 0.27, 12.129], [7.376, 2.84, 12.019], [8.254, 5.712, 6.231], [2.25, 0.812, 10.436], [6.946, 0.243, 7.168], [1.543, 1.258, 11.828], [9.523, 8.898, 23.054], [2.52, 2.401, 21.485], [7.769, 4.805, 23.481], [7.772, 0.991, 21.966], [9.518, 2.403, 21.482], [4.271, 0.991, 21.969], [2.605, 2.523, 19.349], [7.654, 1.132, 19.816], [2.52, 7.649, 21.469], [0.772, 10.043, 23.486], [7.593, 8.899, 19.666], [7.775, 10.047, 23.487], [9.522, 5.121, 21.666], [6.022, 8.9, 23.058], [6.02, 10.376, 21.677], [0.773, 6.236, 21.949], [2.208, 7.426, 14.41], [9.14, 1.1, 17.3], [4.268, 10.046, 23.492], [2.066, 9.34, 18.255], [9.527, 7.649, 21.466], [2.522, 3.654, 23.067], [6.021, 3.657, 23.062], [7.769, 2.361, 23.438], [0.644, 0.449, 17.837], [9.52, 3.655, 23.064], [9.523, 10.375, 21.67], [4.205, 6.372, 19.81], [4.166, 10.357, 17.994], [4.129, 5.273, 17.964], [4.273, 2.359, 23.442], [4.539, 3.593, 18.984], [6.12, 7.487, 19.242], [0.772, 0.99, 21.964], [1.181, 4.746, 16.792], [9.82, 9.598, 18.64], [0.771, 7.6, 23.425], [9.358, 7.685, 19.346], [0.772, 4.799, 23.482], [9.018, 6.61, 15.828], [1.06, 4.932, 14.603], [4.428, 8.884, 19.308], [6.022, 5.122, 21.661], [7.774, 7.607, 23.42], [6.017, 2.402, 21.482], [2.523, 5.119, 21.668], [2.617, 7.766, 19.42], [7.772, 6.24, 21.947], [7.772, 6.398, 19.86], [4.273, 4.803, 23.483], [5.945, 0.909, 17.855], [2.521, 8.898, 23.057], [0.42, 2.705, 16.782], [7.816, 10.323, 18.362], [0.767, 2.356, 23.439], [3.948, 9.332, 16.216], [0.602, 6.746, 16.561], [7.503, 3.174, 17.938], [6.023, 7.652, 21.468], [0.898, 9.896, 16.025], [8.604, 7.392, 17.538], [9.487, 4.721, 16.699], [0.98, 1.322, 19.659], [5.267, 7.367, 14.947], [4.275, 7.606, 23.42], [2.698, 1.311, 17.679], [6.043, 2.304, 19.325], [2.521, 10.374, 21.673], [5.403, 5.089, 13.063], [4.272, 1.194, 19.809], [4.272, 6.238, 21.947], [2.068, 8.27, 16.275], [6.019, 8.74, 15.569], [3.139, 4.452, 16.361], [1.683, 1.974, 15.029], [0.752, 6.933, 19.708], [4.148, 6.669, 12.295], [2.822, 9.529, 13.454], [4.164, 4.63, 14.622], [10.097, 7.083, 14.106], [8.852, 2.937, 16.785], [8.235, 2.681, 15.232], [10.146, 3.589, 13.516], [1.956, 4.284, 18.624], [7.518, 5.678, 14.858], [6.013, 10.227, 14.394], [10.015, 9.439, 14.338], [7.734, 8.372, 15.282], [6.288, 8.962, 17.42]]}, "run_times": ["melt and quench of 2 cells with the learned potential PET-MAD, 64 runs (161 atoms): 1,907 to 6,423 s each on 4 vCPUs (AMD EPYC, Intel Xeon).", "r²SCAN relaxation, 124 runs (161 atoms): 119 to 1,151 s each on 16 vCPUs (AMD EPYC, Intel Xeon).", "HSE06 single point, 4 runs (161 atoms): 482 to 932 s each on 16 vCPUs (AMD EPYC, Intel Xeon)."]}